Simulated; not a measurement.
{"formula": "As2S3", "space_group": "P2_1/c", "property": "sound speeds, the Debye temperature, and rough estimates of the thermal conductivity", "method": {"name": "Christoffel's equation for sound, starting from the crystal as relaxed in revTPSS", "program": "VASP 6.6.1", "run_in": "revTPSS", "by_quantity": ["Debye temperature, longitudinal speed of sound, transverse speed of sound: revTPSS, from the elastic constants"], "in_general": "The elastic constants, from strained cells in the ground state's own method, give the speeds and the Debye temperature. Cahill's model gives the conductivity of a glass, and Slack's formula a rough one for the crystal, with no scattering calculated and the anharmonicity guessed from Poisson's ratio. In our test on 51 measured crystals, with r²SCAN's elastic constants, Slack's was typically off by a factor of 2.6, either way. The ground state's own program gives the stresses. Our own scripts fit the elastic constants to them, and apply the published formulas.", "caveats": ["revTPSS has no long-range dispersion forces, so any speed that rests on contacts between neutral layers, chains or molecules is unsure."]}, "notes": ["revTPSS has no long-range dispersion forces, so any speed that rests on contacts between neutral layers, chains or molecules is unsure."], "values": {"longitudinal_sound_speed_of_a_polycrystal_in_km/s": 2.87, "shear_sound_speed_of_a_polycrystal_in_km/s": 1.8, "Debye_mean_of_the_sound_speeds_in_km/s": 1.69, "highest_sound_speed_in_any_direction_in_km/s": 5.31, "lowest_sound_speed_in_any_direction_in_km/s": 0.92, "acoustic_impedance_of_a_polycrystal_in_MRayl": 9.7, "Debye_temperature_from_the_elastic_constants_in_K": 174, "least_lattice_thermal_conductivity_at_300_K_by_Cahill's_model_in_W/(m_K)": 0.42, "lattice_thermal_conductivity_at_300_K_by_Slack's_formula_in_W/(m_K)": 0.8}, "structure": {"cell": {"a": 4.246, "b": 9.935, "c": 12.177, "beta": 109.99}, "sites": [["As", "4e", 0.1051, 0.3073, 0.2349], ["As", "4e", 0.3813, 0.1778, 0.0137], ["S", "4e", 0.0591, 0.7106, 0.1215], ["S", "4e", 0.169, 0.106, 0.1544], ["S", "4e", 0.3877, 0.6268, 0.9022]], "relaxed_in": "revTPSS", "starting_structure": "a measured one from the Crystallography Open Database"}, "notes_on_the_results": {"notes": ["Sound, from the elastic constants by VASP's revTPSS: in a polycrystal 2.87 km/s lengthwise and 1.80 in shear, from a bulk modulus of 13.3 GPa, a shear modulus of 10.9 GPa and a density of 3.39 g/cm³. Its acoustic impedance is 9.7 MRayl.", "The three waves' speeds in km/s are 2.88, 2.43 and 0.97 along a; 1.97, 1.64 and 0.92 along b; 5.18, 2.67 and 1.47 along c. Over all directions they range from 0.92 to 5.31.", "Debye temperature: 174 K, from a mean speed of 1.69 km/s, which is over the single crystal's directions and weights the slowest waves most.", "Cahill's model gives 0.42 W/(m K) at 300 K for the conductivity that its lattice would have as a glass, which is roughly the least that it could have.", "Slack's formula gives 0.79 W/(m K) at 300 K, for 20 atoms in the primitive cell and a Grüneisen parameter of 1.20, which is only guessed from Poisson's ratio, 0.18. No scattering of phonons was calculated."]}, "run_times": {"this_calculation": ["The learned potential PET-OMat, finite-difference Hessian to precondition DFT's relaxation, 9 runs (20 atoms): 9 to 14 s each on 4 vCPUs (AMD EPYC), summing to 1.9 min.", "VASP, revTPSS relaxation in a fixed cell for the elastic constants, 9 runs (20 atoms, 40 k-points): from 15 min (5 steps) to 24 min (9 steps) on 16 vCPUs, summing to 3.0 h.", "Together these used 48 vCPU-hours."]}}